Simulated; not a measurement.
{"fragment": "CH2NH2", "formula": "CH4N", "face": "MnP-type RhSi(011)", "about": "Part of a network of reactions for the thermal atomic layer deposition of RhSi on itself. The slab was cut from the crystal at rev-vdW-DF2's lattice (a = 5.570, b = 3.107, c = 6.393 Å), and is 7.0 Å thick, with its lowest 50% of atoms held and Si outermost. In rev-vdW-DF2 it had the lowest surface energy of 38 endings of 9 low-index faces that aren't polar, each in its smallest cell, at chemical potentials midway between those of the film's equilibria with its two neighbouring solids. In rev-vdW-DF2's tests of this slab with Cl, CO and an adatom, a finer k-mesh than the energies' moved an energy of adsorption by up to 0.02 eV (1.2%), and more held layers by 0.05 eV (3.8%), where the percentages are of those energies' mean size. The film is taken to be this form of the crystal, though it may grow in another, or be amorphous.", "method": "Plane-wave PAW DFT. rev-vdW-DF2 made the structures and vibrations, from starts that learned potentials proposed, and r²SCAN+rVV10, optB88-vdW and RPBE are single points on those structures. optB88-vdW is close kin to rev-vdW-DF2, so their agreement shows little, and RPBE has no dispersion, so it binds large fragments too weakly. A star marks what is adsorbed. Each fragment is alone in its cell on a clean face, where a film that grows is crowded and rough. Energies are electronic, with no zero-point energy unless they say so. The slab is Rh48Si48, with its lowest 48 atoms held, in a cell of 1.58 nm² by 22.5 Å, with a dipole correction. Its k-mesh is 2×2 shifted for structures and 2×2 shifted for energies, which are extrapolated from a Gaussian smearing of 0.2 eV. Each energy had a search for lower electronic states. rev-vdW-DF2's also tested for a magnet, and the other methods have spin only where it found one. Free molecules and solids were relaxed in rev-vdW-DF2 too, in cells and meshes of their own, and each method has one cutoff for them and the slab. Atoms count as bonded within 1.22 times the sum of their covalent radii plus 0.1 Å, and hollows of different stacking aren't told apart. Wavenumbers are with the slab held still, so by the reduced mass the stretch of a bond to one of its atoms is too low, by up to about half where that atom is much the lighter.", "search": "The learned potential PET-MAD relaxed 40 starts, which were made by docking it at random sites. It then tried 16 changes to the lowest. Another learned potential relaxed 96 more starts. DFT relaxed 5 of the proposed structures.", "known_errors": ["Against 9 binding energies of H, O and small molecules on Ru, Rh and Ir, derived from measurements, the mean absolute error was 0.33 eV (29% of the mean size) in rev-vdW-DF2, 0.49 (43%) in r²SCAN+rVV10, 0.33 (29%) in optB88-vdW and 0.29 (25%) in RPBE. In rev-vdW-DF2, all of them were too strong. RPBE's error is mostly that of NH₃ and two alkanes, which it binds too weakly or not at all. In rev-vdW-DF2, 7 differences between them of over 0.2 eV (0.61 on average) were 25% off, and 100% had the right sign. So rev-vdW-DF2 missed our pass mark (0.2 eV and 25%, with differences under 50% off and 85% right in sign). Trends between faces are barely tested. No measured case had a halogen, a precursor or a large ligand, or was on Mo or a compound.", "A random 75 early fragments were searched again, about three times as hard and from another seed. In rev-vdW-DF2 that found a state over 0.1 eV lower (3% of a mean formation energy) in 6 of them, by at most 0.8 eV. The larger ones among them had had about 50 to 65 starts on PET-MAD, where later ones have 112."], "formation_energy_eV": {"reaction": "CH4(g) + NH3(g) → CH2NH2* + 1.5 H2(g)", "rev-vdW-DF2": 0.42, "r²SCAN+rVV10": 0.43, "optB88-vdW": 0.42, "RPBE": 1.22, "range": "0.80 eV, 129% of their mean size (0.01 eV without RPBE)", "signs": "agree"}, "in_rev-vdW-DF2": {"bonded": "C to 1 Si; N to 1 Rh", "bonds_to_the_slab_Å": {"C1–Si(s)": [1.93], "N4–Rh(s)": [2.29]}, "own_bonds_Å": {"C1–H2": 1.1, "C1–H3": 1.1, "C1–N4": 1.49, "N4–H5": 1.02, "N4–H6": 1.02}, "bader_charge_e": -0.49, "bader_charges_e": {"C1": -0.32, "H2": 0.02, "H3": 0.03, "N4": -0.97, "H5": 0.37, "H6": 0.37}, "work_function_eV": {"clean": 4.84, "with_it": 4.39}, "d_band_centre_of_the_bonded_atoms_when_clean_eV": -2.07, "largest_move_of_a_slab_atom_Å": 0.19, "poses_and_their_eV_above_it_on_the_structures_mesh": [["C to 1 Si; N to 1 Rh", 0.0], ["C to 1 Rh; N to 1 Si", 0.11], ["C to 1 Si; N to 1 Rh", 0.12], ["C to 1 Rh; N to 1 Si", 0.16], ["C to 1 Si", 0.22]], "structure_Å": "C1 0.00 0.00 1.94; H2 0.81 0.42 2.56; H3 -0.95 0.10 2.48; N4 0.22 -1.43 1.61; H5 -0.23 -2.09 2.25; H6 1.22 -1.66 1.57; Si(s) -0.22 0.79 0.19; Rh(s) -0.43 -1.64 -0.58"}, "run_times": ["a search for a fragment's poses with the learned potential PET-MAD (102 atoms): 192 s on 16 vCPUs (AMD EPYC).", "relaxations with a learned potential, and not DFT (102 atoms): 10 s on one shared H100.", "rev-vdW-DF2 relaxation of a slab, 6 runs (96 to 102 atoms): 34 to 284 s each on 16 vCPUs (AMD EPYC, Intel Xeon).", "rev-vdW-DF2 single point on a slab, with a search for lower electronic states, 3 runs (96 to 102 atoms): 20 to 1,625 s each on 16 vCPUs (AMD EPYC, Intel Xeon).", "r²SCAN+rVV10 single point on a slab, with a search for lower electronic states, 2 runs (96 to 102 atoms): 98 to 119 s each on 16 vCPUs (AMD EPYC).", "optB88-vdW single point on a slab, with a search for lower electronic states, 2 runs (96 to 102 atoms): 34 to 138 s each on 16 vCPUs (AMD EPYC, Intel Xeon).", "RPBE single point on a slab, with a search for lower electronic states, 2 runs (96 to 102 atoms): 19 to 52 s each on 16 vCPUs (AMD EPYC, Intel Xeon).", "rev-vdW-DF2 force constants of an adsorbate by finite differences in the DFT code (102 atoms): 652 s on 16 vCPUs (AMD EPYC)."]}